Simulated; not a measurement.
{"material": "amorphous Al₇₁Si₂₉ oxide", "family": "silicate glasses and oxynitrides", "design": {"base": "Al", "second": "Si", "second_percent": 29, "third": null, "third_percent": 0, "fourth": null, "fourth_percent": 0, "nitrogen": 0}, "nominal_atomic_percent": {"Al": 26.84, "O": 62.19, "Si": 10.96}, "method": "One cell of this glass, which learned potentials quenched from the melt and DFT then relaxed. One cell's values scatter about the glass's. Springs kept the hot anions from pairing. So fast a quench leaves more disorder than a real glass has, and the composition may really crystallise or unmix. VASP then calculated the cells in r²SCAN+rVV10 at one k-point, without spin. A cell counts as relaxed if no force is over 0.15 eV/Å. A learned potential proposes how the ions follow a strain or a field, and directions in which it slides are pinned. That can leave one cell's modulus a fifth too high. The moduli are Voigt's averages, an upper bound. Neighbours are counted within 1.32 times the cation's usual distance to its three nearest anions, and their means are over the cations. The mean bond length averages each kind of bond's median. The formation energy is from the elements' crystals and molecules, whose runs had their own cutoff and k-meshes, with no correction. The electrons' responses are plain r²SCAN's. The spectrum is of independent electrons on a finer mesh, with the empty bands raised by HSE06's shift. Tauc's line is fitted where α is 30,000 to 200,000 per cm, and no gap is given where it ends well below the cells' lowest transitions. The index is at 633 nm, from ε∞ in a finite field, with that spectrum's dispersion.", "check_against_measurements": {"summary": "Against measurements on dense films and bulk glasses of oxides and oxynitrides, this method's mean error, and its root-mean-square error in a change, were: density 1% low and 5% (45 cases); Young's modulus 18% low and 21% (29 cases); index 1% high and 3% (34 cases); dielectric constant κ 3% low and 37% (76 cases); Tauc gap 13% low and 23% (31 cases, and 1 with no value). Over amorphous materials of all sorts, they were 1% high and 2% for 50 bond lengths, and 1% high and 13% for 53 coordination numbers. No formation energy or thermal conductivity was compared.", "properties": {"density": {"bar": "met", "least_change_taken_as_resolved": "12%"}, "Young's modulus": {"bar": "missed, with an error in a change of 21% (23% among films), against a bar of 11% and 64% for predicting no change", "least_change_taken_as_resolved": "26%"}, "refractive index": {"bar": "missed, with an error in a change of 4.1% among films, against a bar of 3.5% and 19% for predicting no change", "least_change_taken_as_resolved": "7%"}, "dielectric constant κ": {"bar": "missed, with an error in a change of 37% (45% among films), against a bar of 15% and 90% for predicting no change", "least_change_taken_as_resolved": "45%"}, "Tauc gap": {"bar": "missed, with an error in a change of 23%, against a bar of 9% and 39% for predicting no change", "least_change_taken_as_resolved": "26%"}, "mean bond length": {"bar": "missed, with an error in a change of 2.7% among films, against a bar of 2% and 22% for predicting no change", "least_change_taken_as_resolved": "4%"}, "mean coordination number": {"bar": "missed, with an error in a change of 13% (15% among films), against a bar of 10% and 69% for predicting no change", "least_change_taken_as_resolved": "17%"}}}, "atoms_in_the_cell": {"Al": 26, "O": 61, "Si": 11}, "density_g_per_cm3": 2.833, "youngs_modulus_gpa": 124.335, "mean_coordination": 4.27, "mean_bond_length_angstrom": 1.748, "formation_energy_ev_per_atom": -3.101, "bulk_modulus_gpa": 82.046, "shear_modulus_gpa": 49.836, "failures": [], "structure_from_the_learned_potential": {"cubic_cell_side_angstrom": 10.548, "positions_angstrom": {"Al": [[1.937, 4.484, 6.259], [8.648, 4.204, 3.429], [8.015, 2.285, 6.846], [3.65, 6.875, 10.237], [7.456, 3.442, 0.867], [0.129, 6.634, 2.855], [1.442, 2.866, 1.371], [9.304, 1.333, 4.433], [7.493, 8.335, 6.365], [0.486, 10.327, 9.164], [4.724, 2.594, 1.622], [7.395, 5.236, 6.987], [0.577, 3.957, 4.163], [6.524, 1.845, 3.423], [7.939, 0.622, 9.735], [5.572, 7.819, 3.391], [6.646, 7.418, 0.864], [0.538, 7.121, 8.817], [10.039, 6.926, 5.953], [1.797, 8.933, 6.628], [3.065, 2.829, 4.223], [3.692, 9.892, 4.818], [9.516, 8.487, 0.377], [9.66, 10.301, 6.995], [9.158, 1.022, 1.623], [5.478, 4.811, 9.67]], "O": [[1.805, 6.384, 9.727], [9.036, 10.133, 0.62], [4.36, 1.41, 9.352], [3.707, 5.027, 9.891], [9.595, 3.023, 4.28], [0.116, 1.826, 1.619], [7.136, 10.123, 6.568], [3.502, 4.402, 5.261], [0.153, 8.653, 9.602], [1.799, 9.545, 2.39], [8.261, 4.903, 0.439], [0.876, 10.182, 7.427], [1.364, 3.851, 10.512], [8.137, 0.931, 3.148], [4.986, 1.294, 6.886], [5.926, 8.832, 1.76], [10.546, 0.316, 3.872], [3.945, 8.647, 3.538], [10.153, 7.444, 1.49], [3.798, 6.631, 6.402], [1.756, 7.017, 3.286], [9.269, 1.221, 6.185], [2.778, 0.849, 4.086], [10.196, 4.933, 2.885], [6.931, 1.889, 5.299], [8.057, 7.492, 10.344], [9.294, 8.786, 6.292], [5.322, 0.006, 4.634], [4.751, 2.719, 3.388], [8.353, 6.665, 6.578], [0.561, 5.374, 5.461], [9.731, 6.064, 8.966], [8.423, 3.875, 7.011], [6.528, 10.232, 10.205], [5.769, 1.076, 1.833], [1.945, 3.494, 2.954], [7.183, 6.912, 2.462], [3.808, 7.862, 8.784], [3.289, 7.601, 1.206], [1.943, 4.406, 7.954], [7.378, 3.301, 2.621], [9.534, 7.262, 4.15], [9.36, 0.286, 8.692], [4.016, 10.192, 0.581], [5.899, 5.101, 6.173], [1.589, 2.988, 5.347], [0.9, 7.462, 7.091], [5.464, 6.469, 0.051], [7.074, 5.477, 8.808], [3.14, 2.079, 0.996], [7.833, 5.355, 4.381], [1.827, 9.348, 4.937], [3.619, 9.17, 6.561], [5.333, 3.606, 8.367], [5.995, 7.892, 7.2], [1.794, 0.574, 9.899], [5.718, 3.598, 0.526], [6.986, 8.034, 4.597], [8.175, 1.94, 0.369], [4.946, 6.294, 3.967], [7.058, 1.652, 8.347]], "Si": [[2.134, 4.775, 9.485], [7.942, 6.865, 3.915], [4.632, 5.607, 5.385], [1.475, 10.407, 3.723], [6.088, 0.576, 5.92], [5.594, 10.228, 0.945], [2.648, 8.122, 2.548], [8.359, 5.916, 9.741], [4.42, 7.856, 7.311], [3.258, 0.866, 10.393], [5.396, 2.04, 8.284]]}}, "structure_relaxed_by_dft": {"cubic_cell_side_angstrom": 10.52, "positions_angstrom": {"Al": [[1.914, 4.457, 6.256], [8.612, 4.176, 3.406], [8.007, 2.286, 6.839], [3.631, 6.863, 10.202], [7.433, 3.42, 0.854], [0.142, 6.6, 2.852], [1.423, 2.851, 1.39], [9.256, 1.312, 4.426], [7.485, 8.315, 6.36], [0.48, 10.299, 9.149], [4.706, 2.621, 1.625], [7.385, 5.222, 6.966], [0.564, 3.931, 4.161], [6.473, 1.809, 3.429], [7.906, 0.608, 9.689], [5.56, 7.789, 3.365], [6.622, 7.417, 0.841], [0.546, 7.102, 8.785], [10.024, 6.914, 5.933], [1.844, 8.902, 6.621], [3.054, 2.825, 4.226], [3.706, 9.899, 4.789], [9.496, 8.447, 0.379], [9.677, 10.274, 6.97], [9.111, 1.004, 1.621], [5.459, 4.806, 9.636]], "O": [[1.8, 6.377, 9.72], [9.0, 10.086, 0.626], [4.333, 1.409, 9.32], [3.69, 5.013, 9.877], [9.554, 3.0, 4.273], [0.098, 1.81, 1.655], [7.085, 10.083, 6.538], [3.482, 4.393, 5.265], [0.155, 8.625, 9.575], [1.798, 9.515, 2.388], [8.262, 4.87, 0.439], [0.911, 10.148, 7.421], [1.337, 3.854, 10.519], [8.09, 0.898, 3.143], [4.945, 1.309, 6.843], [5.908, 8.822, 1.752], [10.5, 0.278, 3.901], [3.953, 8.634, 3.532], [10.156, 7.403, 1.477], [3.824, 6.643, 6.378], [1.766, 6.986, 3.295], [9.243, 1.211, 6.177], [2.767, 0.867, 4.067], [10.163, 4.907, 2.878], [6.929, 1.908, 5.303], [8.048, 7.462, 10.309], [9.283, 8.766, 6.274], [5.328, 0.082, 4.564], [4.729, 2.717, 3.391], [8.336, 6.647, 6.542], [0.555, 5.359, 5.449], [9.72, 6.035, 8.922], [8.424, 3.873, 7.016], [6.499, 10.185, 10.151], [5.734, 1.089, 1.805], [1.934, 3.49, 2.96], [7.162, 6.915, 2.44], [3.754, 7.868, 8.749], [3.301, 7.565, 1.215], [1.921, 4.391, 7.951], [7.344, 3.266, 2.606], [9.518, 7.247, 4.13], [9.331, 0.27, 8.662], [3.985, 10.16, 0.571], [5.897, 5.076, 6.14], [1.575, 2.965, 5.349], [0.922, 7.441, 7.068], [5.446, 6.477, 0.008], [7.063, 5.447, 8.783], [3.125, 2.091, 1.002], [7.803, 5.336, 4.344], [1.857, 9.329, 4.936], [3.674, 9.175, 6.528], [5.289, 3.614, 8.327], [6.023, 7.862, 7.255], [1.763, 0.599, 9.892], [5.703, 3.598, 0.511], [6.954, 8.007, 4.596], [8.143, 1.915, 0.356], [4.922, 6.261, 3.93], [7.022, 1.648, 8.312]], "Si": [[2.114, 4.763, 9.484], [7.925, 6.852, 3.896], [4.623, 5.588, 5.361], [1.466, 10.379, 3.722], [6.069, 0.594, 5.897], [5.567, 10.208, 0.928], [2.655, 8.095, 2.552], [8.353, 5.885, 9.711], [4.443, 7.856, 7.303], [3.235, 0.877, 10.373], [5.361, 2.047, 8.248]]}}, "run_times": ["melt and quench on the learned potential PET-MAD-S 1.6, 2 runs (98 atoms): 3,080 to 6,019 s each on 4 vCPUs (AMD EPYC, Intel Xeon).", "r²SCAN+rVV10 relaxation in VASP, 6 runs (98 to 103 atoms): 172 to 508 s each on 16 vCPUs (AMD EPYC, Intel Xeon).", "r²SCAN response to a field in VASP, 4 runs (98 to 103 atoms): 371 to 885 s each on 16 vCPUs (AMD EPYC, Intel Xeon).", "r²SCAN+rVV10 force constants in VASP, 4 runs (98 to 103 atoms): 312 to 561 s each on 16 vCPUs (AMD EPYC, Intel Xeon).", "r²SCAN+rVV10 elastic constants in VASP, 5 runs (98 to 103 atoms): 598 to 781 s each on 16 vCPUs (AMD EPYC, Intel Xeon).", "HSE06 levels in VASP, 4 runs (98 to 103 atoms): 103 to 508 s each on 16 vCPUs (AMD EPYC, Intel Xeon).", "r²SCAN optical spectrum in VASP, 4 runs (98 to 103 atoms): 369 to 544 s each on 16 vCPUs (AMD EPYC, Intel Xeon).", "melt and quench on the learned potential PET-MAD-S 1.6 (with VASP's single points, to correct its pressure), 4 runs (98 to 103 atoms): 3,840 to 7,487 s each on 4 vCPUs (AMD EPYC, Intel Xeon).", "r²SCAN+rVV10 elastic constants in VASP, with no result: 821 s on 16 vCPUs (AMD EPYC)."]}